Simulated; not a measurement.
{"formula": "Ba5Ga5Pb", "space_group": "P-6m2", "property": "optical response and colour of a metal", "method": {"name": "r²SCAN", "program": "dft", "known_error": "In our tests on 21 metals, its reflectance near 633 nm missed the measured one by 4 percentage points in the median, but by 19 to 28 in copper, TiN and AuAl₂, and in an earlier test by 38 in VN."}, "notes": ["The spectrum is that of independent particles, without local fields or spin–orbit coupling. The free electrons' damping isn't calculated, but taken as 0.1 eV. The transitions between bands are smeared by 0.1 eV, and their lifetimes, which would smooth peaks and dips, are left out.", "A reflectance is a flat surface's at normal incidence, and the colour is that of its mirror reflection in daylight. They and ε are means over polarisations. The film is free-standing and has that mean ε, and the sunlight is AM1.5G. The sphere is far smaller than the wavelength, and a value for a range is a mean over photon energy. The dip is the lowest clear local minimum from 390 to 750 nm, and its place is only rough.", "The lowest plasmon is taken as the first energy at which ε₁ rises through zero with an ε₂ under 2, or under 5 if that zero is sharp. The strongest peak of energy loss can lie far higher. Over 8 eV ε₁ often grazes zero, so the plasmon can be many eV wide, and another zero could have counted. Its energy hasn't been tested against measurement."], "values": {"unscreened_plasma_energy_of_free_electrons_eV": 2.42, "least_unscreened_plasma_energy_over_polarisations_eV": 1.91, "polarisation_of_plasmon_and_onset": "across c", "lowest_plasmon_eV": 10.02, "interband_onset_eV": null, "reflectance_percent": {"450 nm": 50, "550 nm": 50, "633 nm": 52, "650 nm": 52}, "permittivity_at_633_nm": {"ε1": 3.7, "ε2": 21}, "dip_in_reflectance": {"wavelength_nm": 520, "reflectance_percent": 48}, "interband_ε2": {"0.5 eV": 11, "0.75 eV": 17, "1 eV": 23, "1.25 eV": 28, "1.5 eV": 22, "2 eV": 21, "3 eV": 16, "5 eV": 4.0}, "colour_CIELAB": {"L*": 76, "a*": 2, "b*": 1, "C*": 3}, "sunlight_absorbed_by_an_opaque_piece_percent": 49, "daylight_through_a_10_nm_film_percent": 25, "width_of_hyperbolic_range_eV": 0.0, "absorption_of_a_small_sphere_in_water_um2_per_um3": {"400 to 700 nm": 14, "700 to 1350 nm": 4.5}, "mean_interband_ε2_from_800_to_2500_nm": 21}, "structure": {"cell": {"a": 6.01, "c": 11.031}, "sites": [["Ba", "1a", 0, 0, 0], ["Ba", "2h", "1/3", "2/3", 0.3318], ["Ba", "2i", "2/3", "1/3", 0.2058], ["Ga", "2g", 0, 0, 0.329], ["Ga", "3k", 0.8191, 0.1809, 0.5], ["Pb", "1c", "1/3", "2/3", 0]], "relaxed_in": "r²SCAN", "starting_structure": "a calculated one from the Materials Project"}, "ground_state": {"method": "r²SCAN", "program": "dft", "energy_above_hull_meV_per_atom": 9, "magnetic_order": "none"}, "notes_on_the_results": {"notes": ["The free electrons' plasma energy is 2.42 eV (2.6 across c and 1.9 along c). The plasmon is given for light polarised across c, where the crystal conducts best. That polarisation's ε₁ first rises through zero at 0.44 eV, but with an ε₂ of 19 that is too damped to count as a plasmon. The lowest zero that is sharp, or has little loss, is the plasmon at 10.02 eV.", "Up to 8 eV, the mean ε₂ of the transitions between bands has a local peak of 28 at 1.2 eV. For light polarised across c, the ε₂ of the transitions between bands is already over 1 at 0.3 eV, the lowest energy that is looked at, so no onset is given. A clear window, in which it stays under 1 just above the plasmon, is looked for only where the plasmon lies under 5 eV.", "At 633 nm, depending on the polarisation, it reflects 55% across c and 46% along c, a contrast of 9 points.", "The absorption of a small sphere of it in water has no strong, clear peak between 0.5 and 5 eV, but rises to 131 μm² per μm³ by 5 eV. The sphere's plasmon needs ε₁ near −3.5 and a small ε₂.", "From 2.45 eV to 3.04 eV, ε₁ is negative for one polarisation and positive for another, and that is the widest of several such stretches. But to count as hyperbolic it has to be larger in size than ε₂ in both, and no such range is 0.05 eV wide. Within that stretch it comes nearest at 2.95 eV, where ε is −1.5 + 15i across c and 1.9 + 18i along c."]}, "run_times": {"this_property": ["r²SCAN single point with independent-particle optics (11 atoms, 196 k-points, 118 empty bands): 48 min on 4 vCPUs (AMD EPYC)."]}}